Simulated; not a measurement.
{"material": "amorphous In₄₇Zn₃₀W₁₄Sn₉ oxide", "family": "amorphous oxide semiconductors", "design": {"base": "In", "second": "Sn", "second_percent": 9, "third": "W", "third_percent": 14, "fourth": "Zn", "fourth_percent": 30}, "nominal_atomic_percent": {"In": 18.04, "O": 61.61, "Sn": 3.45, "W": 5.37, "Zn": 11.52}, "method": "One cell of this glass, which learned potentials quenched from the melt and DFT then relaxed. One cell's values scatter about the glass's. Springs kept the hot anions from pairing. So fast a quench leaves more disorder than a real glass has, and the composition may really crystallise or unmix. VASP then calculated the cells in r²SCAN+rVV10 at one k-point, without spin. A cell counts as relaxed if no force is over 0.15 eV/Å. A learned potential proposes how the ions follow a strain or a field, and directions in which it slides are pinned. That can leave one cell's modulus a fifth too high. The moduli are Voigt's averages, an upper bound. Neighbours are counted within 1.32 times the cation's usual distance to its three nearest anions, and their means are over the cations. The mean bond length averages each kind of bond's median. The formation energy is from the elements' crystals and molecules, whose runs had their own cutoff and k-meshes, with no correction. The electrons' responses are plain r²SCAN's. ε∞ is from our DFT code, by perturbation theory on a 3×3×3 mesh, with the cells as VASP had relaxed them. The ions' part of κ is VASP's, with Born charges from a finite field at one k-point. The spectrum is VASP's, of independent electrons on a 3×3×3 mesh, with the empty bands raised by HSE06's shift. Tauc's line is fitted where α is 30,000 to 200,000 per cm, and no gap is given where it ends well below the cells' lowest transitions. The index is at 633 nm, from our DFT code's ε∞, with that spectrum's dispersion.", "check_against_measurements": {"summary": "Against measurements on dense films and bulk glasses of oxides and oxynitrides, this method's mean error, and its root-mean-square error in a change, were: density 1% low and 5% (45 cases); Young's modulus 18% low and 21% (29 cases); index 1% high and 3% (34 cases); dielectric constant κ 3% low and 37% (76 cases); Tauc gap 13% low and 23% (31 cases, and 1 with no value). Over amorphous materials of all sorts, they were 1% high and 2% for 50 bond lengths, and 1% high and 13% for 53 coordination numbers. No formation energy or thermal conductivity was compared. Those cases had ε∞ from VASP's finite field at one k-point, so the index and κ with our DFT code's ε∞ haven't been compared with measurements.", "properties": {"density": {"bar": "met", "least_change_taken_as_resolved": "12%"}, "Young's modulus": {"bar": "missed, with an error in a change of 21% (23% among films), against a bar of 11% and 64% for predicting no change", "least_change_taken_as_resolved": "26%"}, "refractive index": {"bar": "missed, with an error in a change of 4.1% among films, against a bar of 3.5% and 19% for predicting no change", "least_change_taken_as_resolved": "7%"}, "dielectric constant κ": {"bar": "missed, with an error in a change of 37% (45% among films), against a bar of 15% and 90% for predicting no change", "least_change_taken_as_resolved": "57%"}, "mean bond length": {"bar": "missed, with an error in a change of 2.7% among films, against a bar of 2% and 22% for predicting no change", "least_change_taken_as_resolved": "4%"}, "mean coordination number": {"bar": "missed, with an error in a change of 13% (15% among films), against a bar of 10% and 69% for predicting no change", "least_change_taken_as_resolved": "17%"}}}, "atoms_in_the_cell": {"In": 18, "O": 62, "Sn": 4, "W": 5, "Zn": 12}, "density_g_per_cm3": 6.485, "youngs_modulus_gpa": 91.046, "mean_coordination": 5.205, "mean_bond_length_angstrom": 2.069, "formation_energy_ev_per_atom": -1.83, "static_dielectric_constant": 16.395, "refractive_index": 2.105, "tauc_gap_ev": 3.035, "bulk_modulus_gpa": 83.609, "shear_modulus_gpa": 34.526, "electronic_dielectric_constant": 4.215, "hse06_gap_between_levels_at_gamma_ev": 2.848, "failures": [], "structure_from_the_learned_potential": {"cubic_cell_side_angstrom": 11.048, "positions_angstrom": {"In": [[5.393, 9.554, 9.614], [7.047, 3.904, 10.576], [1.192, 5.57, 8.285], [2.7, 1.458, 3.335], [8.903, 5.919, 6.516], [7.601, 0.365, 0.409], [9.25, 6.164, 9.754], [4.92, 8.004, 4.919], [8.967, 1.996, 4.843], [8.244, 9.528, 3.987], [2.453, 0.952, 8.373], [1.845, 9.379, 3.093], [2.218, 10.12, 11.025], [0.203, 0.022, 5.806], [9.814, 3.389, 1.36], [9.738, 8.925, 1.057], [10.016, 2.788, 7.819], [5.008, 10.246, 2.547]], "O": [[5.512, 1.065, 7.144], [8.051, 2.31, 6.838], [4.327, 0.48, 4.117], [2.738, 1.2, 10.468], [8.561, 10.465, 2.084], [7.105, 8.561, 8.71], [9.076, 10.256, 10.49], [5.601, 6.061, 4.576], [5.737, 0.821, 1.415], [7.812, 2.437, 0.926], [10.131, 4.853, 7.938], [5.791, 3.931, 2.879], [7.668, 10.742, 7.334], [3.023, 10.711, 1.827], [1.196, 5.931, 3.702], [2.486, 7.975, 0.23], [3.052, 2.764, 1.693], [8.104, 8.381, 5.903], [10.364, 6.397, 5.235], [3.48, 9.998, 9.005], [0.426, 9.942, 1.513], [1.098, 0.211, 3.852], [9.598, 5.124, 2.789], [9.142, 7.86, 3.102], [10.109, 9.888, 7.531], [5.002, 7.437, 9.826], [3.026, 5.76, 1.599], [9.394, 7.478, 8.082], [3.815, 8.353, 2.945], [2.979, 8.309, 5.474], [0.749, 4.264, 1.185], [1.359, 7.638, 7.474], [6.424, 0.362, 9.652], [2.192, 4.783, 9.929], [5.476, 9.093, 0.708], [6.432, 3.02, 8.797], [5.044, 7.9, 7.115], [7.969, 4.52, 5.056], [10.705, 2.064, 6.029], [5.662, 6.192, 1.308], [7.035, 5.857, 9.645], [5.131, 3.547, 5.709], [9.077, 4.371, 10.733], [0.136, 7.092, 1.619], [0.509, 1.835, 8.864], [8.651, 7.483, 0.188], [0.699, 10.105, 9.65], [6.972, 6.012, 7.086], [9.398, 10.946, 4.845], [6.95, 2.121, 4.323], [0.267, 6.737, 9.879], [1.969, 5.283, 6.416], [8.813, 1.597, 9.173], [3.146, 2.8, 7.82], [4.535, 5.318, 8.14], [0.513, 8.349, 4.258], [6.215, 9.307, 3.994], [4.976, 3.531, 10.884], [2.515, 3.237, 4.33], [10.905, 1.589, 0.556], [1.949, 10.763, 6.809], [9.895, 2.19, 3.022]], "Sn": [[1.431, 6.062, 0.36], [4.184, 7.478, 1.144], [1.431, 6.992, 5.492], [10.427, 0.558, 9.924]], "W": [[8.406, 9.126, 7.49], [6.966, 1.475, 8.091], [5.705, 6.606, 8.264], [6.22, 4.397, 4.596], [10.455, 6.569, 3.276]], "Zn": [[1.982, 4.342, 2.869], [0.135, 8.536, 8.652], [2.853, 9.074, 7.323], [1.584, 2.663, 0.236], [10.62, 0.509, 2.417], [4.493, 4.472, 1.465], [5.382, 1.445, 5.292], [3.879, 3.832, 9.259], [6.838, 7.175, 0.212], [6.676, 2.18, 2.463], [2.909, 3.593, 6.12], [4.294, 1.727, 0.463]]}}, "structure_relaxed_by_dft": {"cubic_cell_side_angstrom": 11.027, "positions_angstrom": {"In": [[5.397, 9.536, 9.597], [7.019, 3.92, 10.558], [1.214, 5.555, 8.262], [2.715, 1.441, 3.329], [8.862, 5.922, 6.496], [7.611, 0.379, 0.406], [9.228, 6.149, 9.711], [4.915, 8.005, 4.921], [8.971, 2.052, 4.827], [8.256, 9.54, 3.982], [2.474, 0.937, 8.348], [1.862, 9.344, 3.116], [2.22, 10.107, 11.02], [0.206, 0.042, 5.808], [9.785, 3.379, 1.335], [9.766, 8.916, 1.034], [9.981, 2.793, 7.817], [5.023, 10.205, 2.539]], "O": [[5.445, 1.044, 7.16], [8.026, 2.287, 6.826], [4.346, 0.462, 4.112], [2.728, 1.208, 10.443], [8.594, 10.461, 2.076], [7.066, 8.531, 8.685], [9.039, 10.212, 10.448], [5.578, 6.059, 4.569], [5.748, 0.797, 1.412], [7.787, 2.452, 0.926], [10.108, 4.862, 7.912], [5.766, 3.918, 2.879], [7.613, 10.722, 7.327], [3.053, 10.696, 1.825], [1.195, 5.93, 3.691], [2.478, 7.964, 0.234], [3.052, 2.755, 1.692], [8.114, 8.374, 5.877], [10.34, 6.367, 5.225], [3.476, 9.987, 9.014], [0.463, 9.919, 1.526], [1.117, 0.199, 3.861], [9.557, 5.119, 2.753], [9.107, 7.844, 3.102], [10.078, 9.913, 7.547], [4.911, 7.419, 9.809], [3.024, 5.747, 1.589], [9.372, 7.482, 8.064], [3.835, 8.326, 2.914], [2.95, 8.312, 5.401], [0.738, 4.258, 1.18], [1.361, 7.625, 7.455], [6.398, 0.385, 9.652], [2.19, 4.764, 9.92], [5.539, 9.039, 0.702], [6.403, 3.043, 8.768], [4.958, 7.921, 7.12], [7.96, 4.504, 5.049], [10.694, 2.093, 6.024], [5.667, 6.151, 1.295], [6.991, 5.881, 9.634], [5.108, 3.541, 5.713], [9.065, 4.344, 10.659], [0.147, 7.089, 1.622], [0.5, 1.78, 8.797], [8.683, 7.46, 0.193], [0.688, 10.053, 9.669], [6.926, 6.036, 7.063], [9.379, 10.969, 4.856], [6.944, 2.152, 4.329], [0.27, 6.717, 9.853], [1.976, 5.276, 6.386], [8.771, 1.584, 9.159], [3.116, 2.803, 7.814], [4.495, 5.305, 8.119], [0.474, 8.339, 4.249], [6.226, 9.296, 4.0], [4.969, 3.499, 10.871], [2.502, 3.214, 4.33], [10.866, 1.575, 0.523], [1.946, 10.714, 6.807], [9.911, 2.208, 3.012]], "Sn": [[1.427, 6.054, 0.362], [4.19, 7.44, 1.113], [1.413, 6.989, 5.48], [10.398, 0.531, 9.873]], "W": [[8.388, 9.117, 7.478], [6.925, 1.476, 8.081], [5.658, 6.607, 8.267], [6.2, 4.391, 4.592], [10.422, 6.56, 3.27]], "Zn": [[1.937, 4.314, 2.883], [0.147, 8.515, 8.646], [2.893, 9.032, 7.307], [1.582, 2.669, 0.223], [10.616, 0.509, 2.419], [4.455, 4.427, 1.472], [5.406, 1.423, 5.297], [3.889, 3.798, 9.251], [6.871, 7.189, 0.281], [6.66, 2.165, 2.468], [2.948, 3.597, 6.106], [4.294, 1.692, 0.466]]}}, "run_times": ["r²SCAN response to a field in our DFT code, 3 runs (99 to 101 atoms): 33 to 36 s each on one H100."]}